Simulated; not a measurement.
{"formula": "Bi2ZnPtO6", "space_group": "P2_1/c", "property": "large polarons", "method": {"name": "r²SCAN, by Fröhlich's model and Feynman's solution of it, from the band masses, the Born charges and the vibrations at Γ", "program": "dft", "known_error": "In our tests on six simple semiconductors and halides, the electrons' coupling lay within 20% of the value that follows from measurements in five (listed by Devreese, arXiv:cond-mat/0004497) and was half of it in CuCl (whose measured phonon we took from memory), and holes, edges of d or f bands and compounds of Pb, Bi or Po weren't tested."}, "notes": ["Spin–orbit coupling is left out. Where an edge is made of the levels of Bi or Pt, other than s levels, it can change that carrier's mass severalfold, and the other values change with the mass.", "Masses are in electron masses, at the polar phonons' energy from each band edge, and α is the Fröhlich coupling. The model leaves out short-range forces, which can trap a carrier whatever its α.", "Here k is in the reciprocal vectors of the cell that is given.", "The remaining notes are on the crystal's structure and ground state.", "The gap of an oxide of Zn, Cd, In or tetravalent Sn in r²SCAN is often half the real one."], "caution": "Some of these results are doubtful; see the notes after them.", "structure": {"cell": {"a": 5.551, "b": 5.816, "c": 9.491, "beta": 124.14}, "sites": [["Bi", "4e", 0.2349, 0.0669, 0.7291], ["Zn", "2a", 0, 0, 0], ["Pt", "2d", 0.5, 0, 0.5], ["O", "4e", 0.1594, 0.0431, 0.256], ["O", "4e", 0.2048, 0.6762, 0.021], ["O", "4e", 0.3509, 0.2274, 0.0657]], "relaxed_in": "r²SCAN", "starting_structure": "a calculated one from the Alexandria database"}, "values": {"electron_frohlich_coupling": null, "electron_polaron_binding_meV": null, "electron_polaron_mass_m_e": null, "hole_frohlich_coupling": null, "hole_polaron_binding_meV": null, "hole_polaron_mass_m_e": null, "mean_longitudinal_polar_phonon_meV": 46}, "ground_state": {"method": "r²SCAN", "program": "dft", "energy_above_hull_meV_per_atom": 44, "magnetic_order": "none"}, "notes_on_the_results": {"notes": ["ε∞ is 7.24 and ε₀ is 28.3, and 1/ε∞ − 1/ε₀, as a mean over directions, is 0.103. The longitudinal polar modes that screen most lie between 23 and 74 meV. One mean stands for them only roughly.", "Electrons, at Γ: the conductivity mass is 0.72, and α uses ⟨√m⟩² = 0.76. Summed over the polar modes, α is 1.57, and with a mean phonon of 46 meV the length √(ħ/2mω) is 10.4 Å. The polaron is bound by 74.6 meV, and its mass is 0.99. None of these numbers for the electrons counts as a value, since in r²SCAN another valley at the zone-boundary point k = (0.5, 0.5, −0.5), or a flat stretch of the band, lies within 0.05 eV of their edge, and the model leaves that out.", "Holes, at the zone-boundary point k = (0.5, 0, 0): the conductivity mass is 1.3, and α uses ⟨√m⟩² = 2.6. Summed over the polar modes, α is 3.04, and with a mean phonon of 46 meV the length √(ħ/2mω) is 5.7 Å. The polaron is bound by 145 meV, and its mass is 3.5. With the band's anisotropy, the coupling is taken to add to the polaron's mass as α = 4.23 would in a round band. By direction and band, the masses run from about 0.66 to 19 or more, so one mass stands for them only roughly. So heavy a carrier, with so short a length, may really be a small polaron, which this model doesn't describe. None of these numbers for the holes counts as a value, since in r²SCAN another valley at a point near k = (0.14, 0, −0.04), or a flat stretch of the band, lies within 0.05 eV of their edge, and the model leaves that out."]}, "run_times": {"this_property": ["r²SCAN DFPT Γ-point phonons, permittivity and Born charges with their ground state (20 atoms, 60 k-points, further k-points of its own for the field's response): 3.0 min on 16 vCPUs (Intel Xeon).", "r²SCAN single point with band energies, 2 runs (20 atoms, 36 k-points, bands at 105 k-points): 15 to 20 s each on 16 vCPUs (Intel Xeon).", "r²SCAN single point with band energies, 5 runs (20 atoms, 36 k-points): from 15 s (bands at 15 k-points) to 27 s (bands at 30 k-points) on 4 vCPUs (Intel Xeon), summing to 97 s.", "Together these used 64 vCPU-minutes."]}}